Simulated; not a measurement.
{"formula": "Sr2ScRhO5", "space_group": "Cmc2_1", "property": "relaxed structure and formation energy", "method": {"name": "r²SCAN", "program": "dft", "known_error": "On oxides and halides in our tests, it missed measured formation enthalpies by 0.07 eV per atom and volumes by 1% on average. Its competing phases and elements may have used any of our builds. Put on one zero, their energies agreed within 0.13 meV per atom in nine of ten, but about one magnetic run in fifty ended in another state."}, "notes": ["A learned potential took the relaxation's first steps, and DFT finished it. No distortion of lower symmetry was looked for, except any that an order of spins or orbitals brings, so the crystal may be unstable against one.", "The hull is built from a list of measured and predicted phases of these elements, in the same method. Most of those were relaxed by a learned potential and then loosely by DFT, which in a few left the potential's cell as it was.", "In our tests the cohesive energies of 22 transition metals missed by 0.4 eV per atom on average, and a compound carries its elements' errors in proportion.", "A label such as Sr1 counts that element's sites, in the structure's order.", "The formation energy is relative to fcc Sr (ferromagnetic in r²SCAN, unlike the real metal; the moments lower that metal by about 8 meV per Sr atom), hcp Sc (ferromagnetic in r²SCAN, unlike the real metal; the moments lower that metal by about 40 meV per Sc atom), fcc Rh and O₂ molecules.", "Our list of phases has no other structure of this formula, so none was compared.", "In our tests on compounds of Rh, Ir, Pd, Pt or Au with oxygen or a halogen, the gap in r²SCAN was typically 30 to 50% narrower than HSE06's, which may itself be too wide."], "values": {"formation_energy_eV_per_atom": -2.648, "energy_above_hull_meV_per_atom": 117, "cohesive_energy_eV_per_atom": 5.68, "band_gap_eV": 1.36, "gap_is_direct": false, "least_direct_gap_eV": 1.44, "density_g_per_cm3": 5.55, "volume_Å3_per_atom": 13.41, "magnetic_order": "none", "dimensions_of_bonding": 3, "is_polar": true, "nearest_neighbours_Å": {"Sc–O": 1.95, "Rh–O": 2.08, "Sr–O": 2.37}, "neighbours": {"Sr1": "8 O (6 at 2.37 to 2.63 and 2 at 3.16 Å)", "Sr2": "8 O at 2.48 to 2.77 Å", "Sc": "5 O at 1.95 to 2.18 Å [ScO₅ trigonal bipyramid]", "Rh": "6 O (1 at 2.08, 2 at 2.13 and 3 at 2.14 Å) [RhO₆ octahedron, angles 73 to 106°]", "O1": "2 Sc at 1.99 Å, 1 Rh at 2.08 Å and 2 Sr at 2.63 and 2.77 Å", "O2": "2 Rh at 2.13 Å (106° apart) and 3 Sr (1 at 2.37 and 2 at 2.58 Å)", "O3": "2 Rh at 2.14 Å, 1 Sc at 2.18 Å and 3 Sr (1 at 2.48 and 2 at 3.16 Å)", "O4": "1 Rh at 2.14 Å, 1 Sc at 2.17 Å (Rh–O–Sc 176°) and 4 Sr (2 at 2.56 and 2 at 2.77 Å)", "O5": "1 Sc at 1.95 Å and 4 Sr (2 at 2.47 and 2 at 2.55 Å)"}, "shortest_distances_of_other_pairs_Å": {"Sc–Rh": 3.02, "Sr–Rh": 3.08, "Sr–Sr": 3.41, "Sc–Sc": 3.41, "Rh–Rh": 3.41, "Sr–Sc": 3.42}, "lowest_mixture_of_other_formulas": [{"formula": "Sr3ScRhO6", "space_group": "R-3c", "share_of_atoms": 0.733, "formation_energy_eV_per_atom": -2.846, "structure_is_from": "the Materials Project"}, {"formula": "SrRh2O4", "space_group": "Pnma", "share_of_atoms": 0.156, "formation_energy_eV_per_atom": -1.602, "structure_is_by_analogy": true}, {"formula": "Sc2O3", "space_group": "Ia-3", "share_of_atoms": 0.111, "formation_energy_eV_per_atom": -3.857, "structure_is_from": "the Materials Project"}], "energy_above_that_mixture_meV_per_atom": 117}, "structure": {"cell": {"a": 3.411, "b": 13.345, "c": 10.604}, "sites": [["Sr", "4a", 0, 0.1055, 0], ["Sr", "4a", 0, 0.1411, 0.383], ["Sc", "4a", 0, 0.4627, 0.2158], ["Rh", "4a", 0, 0.2182, 0.6567], ["O", "4a", 0, 0.0645, 0.6255], ["O", "4a", 0, 0.2807, 0.0366], ["O", "4a", 0, 0.3063, 0.2752], ["O", "4a", 0, 0.3777, 0.6789], ["O", "4a", 0, 0.4989, 0.3938]], "relaxed_in": "r²SCAN", "before_relaxation": {"source": "a calculated one from the Alexandria database", "space_group": "Cmc2_1", "cell": {"a": 3.453, "b": 13.427, "c": 10.838}, "sites": [["Sr", "4a", 0, 0.1026, 0], ["Sr", "4a", 0, 0.1403, 0.3757], ["Sc", "4a", 0, 0.459, 0.2113], ["Rh", "4a", 0, 0.2203, 0.6468], ["O", "4a", 0, 0.0651, 0.6202], ["O", "4a", 0, 0.2794, 0.0266], ["O", "4a", 0, 0.3024, 0.2633], ["O", "4a", 0, 0.3806, 0.673], ["O", "4a", 0, 0.4962, 0.3865]]}}, "notes_on_the_results": {"notes": ["Through its 8 O, Sr1 shares faces with 3 Sr, edges with 3 Sr, 4 Sc and 3 Rh, and corners with 4 Sr and 3 Rh. Through its 8 O, Sr2 shares faces with 3 Sr and 1 Rh, edges with 3 Sr, 2 Sc and 2 Rh, and corners with 4 Sr, 3 Sc and 2 Rh. Through its 5 O, Sc shares edges with 6 Sr and 2 Rh, and corners with 3 Sr, 2 Sc (Sc–O–Sc 118°) and 1 Rh. Through its 6 O, Rh shares a face with 1 Sr, edges with 5 Sr, 2 Sc and 2 Rh, and corners with 5 Sr and 1 Sc.", "No moments survive from a start with parallel spins.", "The band gap is indirect, from a point near k = (0.48, 0, 0) to a point near k = (0.39, 1, 0). At their nearest, the two edges' k-points lie 0.23 Å⁻¹ apart. The least direct gap lies at a point near k = (0.4, 0, 0). Here k is in the reciprocal axes of the conventional cell."]}, "run_times": {"relaxation_and_ground_state": ["The learned potential PET-MAD, first guess at the structure, which DFT may not use (18 atoms): 12 s on 4 vCPUs (Intel Xeon).", "r²SCAN single point, 2 runs (18 atoms): 36 s (81 k-points, spin-polarised) and 39 s (180 k-points) on 4 vCPUs (AMD EPYC).", "r²SCAN relaxation (18 atoms, 81 k-points, 6 steps): 16 s on 16 vCPUs (AMD EPYC).", "r²SCAN single point with band energies (18 atoms, 81 k-points, bands at 71 k-points): 16 s on 16 vCPUs (AMD EPYC).", "r²SCAN single point with band energies (18 atoms, 81 k-points, bands at 21 k-points): 25 s on 4 vCPUs (AMD EPYC).", "Together these used 16 vCPU-minutes."]}}